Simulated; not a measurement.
{"formula": "K2UO2(C2O4)(SO4)·3H2O", "space_group": "P-1", "property": "effective masses", "method": {"name": "r²SCAN+U without spin–orbit coupling or phonons, as the bare bands' conductivity masses, averaged over each edge's carriers at 300 K", "program": "The DFT code and BoltzTraP2 26.3.1"}, "notes": ["A carrier's mass is the harmonic mean over directions.", "The distance to the next band is the least at one k-point, among the states within 0.1 eV of the edge.", "A density-of-states mass gives the effective density of states at 300 K, and can lie under the conductivity mass where a band isn't parabolic.", "Values are capped at 50 mₑ. A heavier mass is only rough, and the interpolation's noise can make it far too light.", "In reality an actinide's 5f bands are much changed by spin–orbit coupling and by correlation, which are left out, so the figures for any edge that is made of them are only a rough guide.", "Coordinates of k are in the reciprocal axes of the conventional cell.", "The remaining notes are on the crystal's structure and ground state.", "In our tests on UO₂, CeO₂ and CeF₃, the gap in r²SCAN+U was about 1 to 3 eV too narrow (against the measured gaps in Chen and Kaltsoyannis, J. Phys. Chem. C 126, 11426, 2022; Lukens et al., Chemical Science, 2023; and Itoh et al., Journal of Luminescence, 2009).", "With spin–orbit coupling a gap in r²SCAN+U is usually too narrow, so it needn't be nearer the real one than the gap without."], "caution": "Some of these results are doubtful; see the notes after them.", "structure": {"cell": {"a": 5.767, "b": 9.521, "c": 11.844, "alpha": 89.15, "beta": 85.33, "gamma": 82.14}, "sites": [["K", "2i", 0.2067, 0.3519, 0.0729], ["K", "2i", 0.2455, 0.9845, 0.8577], ["U", "2i", 0.2268, 0.7663, 0.3976], ["H", "2i", -0.0152, 0.2323, 0.3079], ["H", "2i", 0.1653, 0.4462, 0.7755], ["H", "2i", 0.1878, 0.1125, 0.2829], ["H", "2i", 0.3483, 0.643, 0.7977], ["H", "2i", 0.372, 0.4388, 0.8529], ["H", "2i", 0.5528, 0.2633, 0.2973], ["C", "2i", 0.0305, 0.5179, 0.5597], ["C", "2i", 0.5003, 0.9601, 0.5566], ["S", "2i", 0.2667, 0.7696, 0.094], ["O", "2i", 0.0292, 0.562, 0.3614], ["O", "2i", 0.0472, 0.13, 0.5636], ["O", "2i", 0.0567, 0.1671, 0.2492], ["O", "2i", 0.0731, 0.8081, 0.0219], ["O", "2i", 0.1341, 0.6245, 0.5679], ["O", "2i", 0.1661, 0.8136, 0.2146], ["O", "2i", 0.212, 0.4851, 0.8439], ["O", "2i", 0.3452, 0.6161, 0.0949], ["O", "2i", 0.4134, 0.8466, 0.5611], ["O", "2i", 0.4116, 0.9849, 0.3641], ["O", "2i", 0.4523, 0.715, 0.7826], ["O", "2i", 0.463, 0.849, 0.0632], ["O", "2i", 0.5013, 0.3396, 0.6387]], "relaxed_in": "r²SCAN+U (U = 1 eV on uranium)", "starting_structure": "a measured one from the Crystallography Open Database"}, "values": {"electron_mass_mₑ": "over 50", "electron_masses_by_direction_mₑ": {"along [110]": "over 50", "at 28° from [1−10]": "over 50", "normal to the ab plane": "over 50"}, "electron_density_of_states_mass_mₑ": 36, "effective_density_of_conduction_states_at_300_K_per_cm3": 5.4e+21, "conduction_bottom_at": "Γ", "distance_to_the_next_conduction_band_eV": 0.0, "hole_mass_mₑ": 14, "hole_masses_by_direction_mₑ": {"at 6° from a": 5.1, "at 6° from the normal to the ac plane": 38, "normal to the ab plane": "over 50"}, "hole_density_of_states_mass_mₑ": 8.5, "effective_density_of_valence_states_at_300_K_per_cm3": 6.2e+20, "valence_top_at": "zone-boundary point k = (0, 0.5, 0.5)", "distance_to_the_next_valence_band_eV": 0.05}, "ground_state": {"method": "r²SCAN+U", "program": "dft", "energy_above_hull_meV_per_atom": 33, "magnetic_order": "none"}, "notes_on_the_results": {"notes": ["The conduction band comes within 0.02 eV of its bottom at the zone-boundary point k = (0, 0.5, 0.5) too.", "Electrons, whose edge lies at Γ: 54 mₑ along [110], 6200 at 28° from [1−10] and over 27000 normal to the ab plane, with a harmonic mean of 160. Their band comes within 0.02 eV of that edge at the zone-boundary point k = (0, 0.5, 0.5), where the gap counts as direct. Their density-of-states mass, with all bands and valleys, is 35.9 mₑ. At the edge's own wavevector, the next band lies 0.04 eV higher. Among the states within 0.1 eV of the edge, that vertical distance falls to zero.", "Holes, whose edge lies at the zone-boundary point k = (0, 0.5, 0.5): 5.12 mₑ at 6° from a, 37.9 at 6° from the normal to the ac plane and 19000 normal to the ab plane, with a harmonic mean of 13.5. Their density-of-states mass, with all bands and valleys, is 8.51 mₑ. At the edge's own wavevector, the next band lies 0.13 eV lower. Among the states within 0.1 eV of the edge, that vertical distance falls to about 0.05 eV.", "With spin–orbit coupling the conduction bottom is at a point near k = (0.46, 0.54, 0), so the electrons' masses may differ from these.", "The interpolation failed our checks on a uniform k-mesh of 84 points, so these masses are from one of 240, with any finer points near the band edges."], "on_the_method": {"known_error": "We have no test on bands as narrow as its electrons' and holes', whose masses depend strongly on the functional and the U, and whose real carriers often hop as small polarons."}}, "run_times": {"this_property": ["r²SCAN+U single point with band energies, 7 runs (50 atoms, 72 k-points): from 48 s (bands at 2 k-points) to 4.7 min (bands at 320 k-points) on 16 vCPUs, summing to 17 min.", "r²SCAN+U single point with band energies, 3 runs (50 atoms, 72 k-points, bands at 320 k-points): 3.0 to 3.6 min each on 32 vCPUs (Intel Xeon), summing to 9.8 min.", "BoltzTraP2, band interpolation and Boltzmann transport, 2 runs (50 atoms, 14 bands): 3 s (96 irreducible k-points) and 6 s (780 irreducible k-points) on 4 vCPUs (AMD EPYC).", "Together these used 9.8 vCPU-hours."]}}